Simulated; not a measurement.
{"formula": "AlN", "space_group": "P6_3mc", "property": "the electronic and static permittivities, Born charges and optical vibrations at Γ", "method": {"name": "the dielectric response, starting from the crystal as relaxed in r²SCAN+D3", "program": "our DFT code", "run_in": "r²SCAN+D3", "as_run": ["Our DFT code calculated the response to a field and the vibrations at Γ by perturbation theory in r²SCAN+D3, for the relaxed crystal."], "by_quantity": ["birefringence: r²SCAN+D3, of the electrons alone, at long wavelengths; in size", "refractive index: r²SCAN+D3, of the electrons alone, at long wavelengths"], "in_general": "Perturbation theory gives the electronic permittivity and, except in most magnets, the Born charges. Where it can't take the ground state's functional, another stands in. Harmonic vibrations give the ions' part. Against measurements, r²SCAN's electronic permittivity was typically 5% off (HSE06's 2%), at worst 31% high or 66% low, and the top frequency 3%. Across 120 crystals, r²SCAN's static permittivity was typically 4% off below 20, and 21% above. Our DFT code gives the electrons' response and force constants. A repeat uses VASP. Our own scripts take slopes where runs give only forces or Berry phases, impose symmetry and sum rules, find the modes, and apply Gonze and Lee's formulas."}, "notes": ["Our DFT code calculated the response to a field and the vibrations at Γ by perturbation theory in r²SCAN+D3, for the relaxed crystal."], "structure": {"cell": {"a": 3.098, "c": 4.961}, "sites": [["Al", "2b", "1/3", "2/3", 0], ["N", "2b", "1/3", "2/3", 0.3818]], "relaxed_in": "r²SCAN+D3", "starting_structure": "a measured one from the Crystallography Open Database"}, "values": {"electronic_permittivity": 4.19, "static_permittivity": 8.1, "refractive_index": 2.046, "birefringence": 0.047, "lowest_optical_vibration_at_Γ_in_cm⁻¹": 250, "highest_vibration_at_Γ_without_the_longitudinal_shift_in_cm⁻¹": 747, "highest_vibration_at_Γ_with_the_longitudinal_shift_in_cm⁻¹": 934}, "notes_on_the_results": {"notes": ["Electronic permittivity ε∞, with the ions held: 4.12 in the plane of a and b and 4.31 along c, with a mean of 4.19. Well below the gap and above the vibrations, the mean gives a refractive index of 2.046, and the birefringence is 0.047, with the higher index for a field along c.", "Born charges in e, as means over directions: Al +2.58, N −2.58. For a shift and a field along c they are +2.68 and −2.68.", "Static permittivity, with the ions free and the cell held: 7.63 in the plane of a and b and 9.02 along c, with a mean of 8.09. Of the 3.91 that the ions add to the mean, 2.34 comes from the vibration at 686 cm⁻¹ (kinetic energy 66% N and 34% Al) and 1.57 from that at 629 cm⁻¹ (66% N and 34% Al). The polar vibrations' mean frequency, weighted by what each adds and taken over inverse squares, is 661 cm⁻¹.", "Optical vibrations at Γ, without the longitudinal shift, in cm⁻¹: 250 (×2), 564, 629*, 674 (×2), 686* (×2), 747. Those marked * are infrared-active. The lowest one's kinetic energy is 71% Al and 29% N, and the highest one's 100% N. With the field that a long polar wave brings, the highest frequency in any direction is 934 cm⁻¹, and that vibration's kinetic energy is 66% N and 34% Al."]}, "run_times": {"this_calculation": ["Our DFT code, r²SCAN+D3 DFPT Γ-point phonons, permittivity and Born charges with their ground state (4 atoms, 320 k-points, 384-point k-mesh for the field's response in a reduced basis): 89 s on 4 vCPUs (Intel Xeon)."]}}